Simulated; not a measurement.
{"formula": "Rh3Bi12Cl2", "space_group": "Fddd", "property": "orbital make-up of the electronic states", "method": {"name": "r²SCAN+rVV10, with Löwdin's projections of the states", "program": "our DFT code", "known_error": "In our tests on 61 crystals, our DFT code and VASP agreed within 0.05 eV on a centre and 1 point on a share nine times in ten, but another choice of orbitals often changes a share by 10 to 60% of itself, and typically moves a centre by 0.1 eV, or by 0.3 for an early metal's d and 0.7 for a metal's p."}, "notes": ["Our DFT code projects the states on free atoms' orbitals, made orthogonal by Löwdin's method, and our own script averages over energy, so counts and shares are approximate.", "A shell's centre is the mean energy of the middle 80% of its filled states, over all its element's atoms, and its marks are the means around their 10% and 90% points. Its count includes its share of the bonds, so a formally empty shell has one too.", "Energies are from the Fermi level, and states are counted down to −12 eV, or −17 for Bi 6s, Bi 6p and Cl 3p. A shell may have gaps between its marks, so its centre is a mean and needn't be a level. Weight in a distant band can pull a mark far out, and the centre too.", "Densities of states are of both spins, and are converged to about 5%, except beside narrow peaks and in dips. Those at the Fermi level are averaged over about 0.1 eV, so beside a steep edge they take in its tail.", "The rest of the states lies in shells that aren't named, such as most elements' outer s, or in no orbital, as between the atoms. Most metals' empty p shells aren't projected on, so their neighbours' counts and shares take in part of that weight.", "These states are calculated without spin–orbit coupling, which would split Bi 6p."], "structure": {"origin_choice": 2, "cell": {"a": 7.197, "b": 16.649, "c": 31.804}, "sites": [["Rh", "8a", 0.125, 0.125, 0.125], ["Rh", "16c", 0, 0, 0], ["Bi", "32h", 0.003, 0.253, 0.0726], ["Bi", "32h", 0.0839, 0.3364, 0.5131], ["Bi", "32h", 0.0868, 0.322, 0.9278], ["Cl", "16f", 0.125, 0.4161, 0.125]], "relaxed_in": "r²SCAN+rVV10", "starting_structure": "a calculated one from the Materials Project"}, "values": {"filled_shells": {"Rh 4d": {"electrons_per_atom": 8.4, "centre_eV": -2.61, "lower_mark_eV": -4.3, "upper_mark_eV": -1.2}, "Bi 6s": {"electrons_per_atom": 1.9, "centre_eV": -10.84, "lower_mark_eV": -12.8, "upper_mark_eV": -5.6}, "Bi 6p": {"electrons_per_atom": 2.9, "centre_eV": -3.0, "lower_mark_eV": null, "upper_mark_eV": -0.9}, "Cl 3p": {"electrons_per_atom": 5.6, "centre_eV": -3.18, "lower_mark_eV": -4.4, "upper_mark_eV": -1.6}}, "states_at_the_fermi_level_per_eV_per_atom": 0.084, "mean_states_per_eV_per_atom_in_ranges_from_the_fermi_level": {"−1.5 to 0 eV": 0.56, "−0.3 to 0 eV": 0.098, "0 to 0.3 eV": 0.083, "0 to 1.5 eV": 0.36}, "shares_at_the_fermi_level_percent": {"Bi 6p": 69, "Rh 4d": 20, "Bi 6s": 5, "Cl 3p": 2, "the rest": 4}, "states_at_the_fermi_level_per_eV_per_atom_of_its_element": {"Rh 4d": 0.094, "Bi 6s": 0.006, "Bi 6p": 0.083, "Cl 3p": 0.013}}, "ground_state": {"method": "r²SCAN+rVV10", "program": "our DFT code", "energy_above_hull_meV_per_atom": 0, "magnetic_order": "none"}, "notes_on_the_results": {"notes": ["Part of Bi 6p lies far down, among the s bands, which pull its lower mark down to −7.0 eV, so that isn't given as a value.", "Within 1.5 eV of the Fermi level the density of states, per eV and atom and averaged over about 0.1 eV, is highest (0.96) at the lower end of that range. Within 1.5 eV of the Fermi level it is lowest (0.083) at +0.10 eV.", "The remaining notes are on the crystal's structure and ground state.", "Spin–orbit coupling takes the ground state's density of states at the Fermi level from 0.08 to 0.14 per eV per atom."]}, "run_times": {"this_property": ["Our DFT code, r²SCAN+rVV10 single point with density of states (34 atoms, 6×6×6 k-mesh, 10×10×10 k-mesh for the density of states): 18 min on 16 vCPUs (Intel Xeon)."]}}